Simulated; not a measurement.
{"formula": "Cs2CuFeBr6", "space_group": "I4/mmm", "property": "band gap", "method": {"name": "HSE06, without phonons or spin–orbit coupling", "program": "dft", "known_error": "In our tests on 44 magnetic insulators of 3d metals, HSE06 missed the measured gap, mostly an edge of absorption, by 0.7 eV on average, and was usually too wide."}, "notes": ["Whether the gap is direct is judged in the zone of the magnetic cell, which is twice as large as the crystal's primitive cell and folds its bands.", "HSE06 can hold up moments and open a false gap in a compound that is really a metal, as many with one d electron or a mixed valence are.", "The remaining notes are on the crystal's structure and ground state.", "r²SCAN binds monovalent Cu in halides too weakly against divalent Cu and the metal, by 0.3 to 0.5 eV for each Cu atom in our tests against measurement. So it makes the real CuCl, CuBr and CuI unstable, and halides with less Cu too stable.", "r²SCAN+U+rVV10 can choose the wrong magnetic order, or give one to a crystal that really has none."], "structure": {"cell": {"a": 7.496, "c": 10.295}, "sites": [["Cs", "4d", 0, 0.5, 0.25], ["Cu", "2a", 0, 0, 0], ["Fe", "2b", 0, 0, 0.5], ["Br", "4e", 0, 0, 0.2413], ["Br", "8h", 0.2578, 0.2578, 0]], "relaxed_in": "r²SCAN+U+rVV10 (U = 2.5 eV on Fe)", "starting_structure": "a calculated one from the Alexandria database"}, "values": {"band_gap_eV": 1.32, "gap_type": "indirect", "least_direct_gap_eV": 1.42, "sizes_of_the_largest_moments_within_atomic_spheres_μB": {"Fe": 4.0}}, "ground_state": {"method": "r²SCAN+U+rVV10", "program": "dft", "energy_above_hull_meV_per_atom": 48, "band_gap_eV": 0.35, "magnetic_order": "antiferromagnetic"}, "run_times": {"this_property": ["HSE06 single point with band energies (20 atoms, 18 k-points, bands at 5 k-points, spin-polarised): 51 s on 16 vCPUs (Intel Xeon)."]}}